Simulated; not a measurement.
{"formula": "Ca2MnTaO6", "space_group": "P2_1/m", "property": "refractive index and optical absorption", "method": {"name": "r²SCAN+U by independent particles, moved to HSE06's gap, without excitons, local fields, phonons or spin–orbit coupling", "program": "dft", "known_error": "We have no test on magnets, and in our tests on 54 other crystals with direct gaps over 1.2 eV, it missed the refractive index measured below the gap by 3% on average."}, "notes": ["The onsets share the error of HSE06's gap. In our tests on 44 magnetic insulators of 3d metals, HSE06 missed the measured gap, mostly an edge of absorption, by 0.7 eV on average, and was usually too wide.", "The remaining notes are on the crystal's structure and ground state.", "A real form can lie above another if it is made at high pressure or temperature. DFT can also misrank two forms, as r²SCAN puts rutile above anatase, and hcp Co above bcc.", "In our tests on oxides, the gap in r²SCAN with a U missed measured ones by 0.5 eV on average, and was about as often too wide as too narrow.", "r²SCAN+U can choose the wrong magnetic order, or give one to a crystal that really has none."], "caution": "Some of these results are doubtful; see the notes after them.", "values": {"refractive_index_at_long_wavelengths": 2.11, "electronic_permittivity": 4.43, "refractive_index_at_589_nm": 2.19, "refractive_index_at_589_nm_by_polarisation": {"at 30° from c": 2.09, "at 35° from a": 2.18, "along b": 2.3}, "birefringence_at_long_wavelengths": 0.135, "birefringence_at_589_nm": 0.213, "abbe_number": null, "onset_of_direct_absorption_at_1_per_μm_eV": 2.74, "onset_above_band_gap_eV": 0.29, "onset_of_direct_absorption_at_10_per_μm_eV": 3.67, "direct_absorption_at_589_nm_per_μm": 0, "efficiency_of_an_ideal_solar_cell_0.5_μm_thick_by_direct_absorption_percent": 7.2}, "structure": {"cell": {"a": 5.46, "b": 7.622, "c": 5.68, "beta": 94.12}, "sites": [["Ca", "2e", 0.0058, 0.25, 0.4323], ["Ca", "2e", 0.4819, 0.25, 0.9526], ["Mn", "2a", 0, 0, 0], ["Ta", "2d", 0.5, 0, 0.5], ["O", "2e", 0.5977, 0.25, 0.5288], ["O", "2e", 0.9079, 0.25, 0.0242], ["O", "4f", 0.2193, 0.0476, 0.6855], ["O", "4f", 0.296, 0.0481, 0.2025]], "relaxed_in": "r²SCAN+U (U = 1.7 eV on Mn)", "starting_structure": "a calculated one from the Materials Project"}, "ground_state": {"method": "r²SCAN+U", "program": "dft", "energy_above_hull_meV_per_atom": 13, "magnetic_order": "antiferromagnetic"}, "notes_on_the_results": {"notes": ["Every transition is moved up by 1.38 eV, which makes the least direct gap 2.47 eV, as in HSE06. The band gap in HSE06 is 2.45 eV, and without phonons nothing is absorbed between the two.", "The transition across r²SCAN+U's least direct gap is forbidden or nearly so: its Kane energy 2|p|²/m is under 0.01 eV. No transition at that point up to 3.0 eV higher has a mean Kane energy of 1 eV.", "Some polarisation reaches 1 per μm at 2.72 eV, and at 3.62 eV all of them do, a spread of 0.90 eV.", "Up to 9 eV, the mean ε₂, smoothed, has peaks of 2.7 at 3.8 eV and 5.7 at 7.1 eV.", "The mean index rises by 0.0912 from 656 to 486 nm, for an Abbe number of 13.1, which doesn't count, since the crystal absorbs at or near those wavelengths.", "Sunlight (AM1.5G) offers 6.9 mA/cm² above the band gap of 2.45 eV, of which a film 500 nm thick on a mirror, with no reflection at its front, absorbs 3.7. With only the radiative loss of a perfect absorber with that gap, a film's efficiency would be 7.2%. That is as uncertain as the absorption near the edge.", "The shift exceeds the gap that it corrects, so the strength of the absorption near the edge is uncertain. Where that absorption is strong, the index is uncertain too, even at long wavelengths. In a magnet one shift for all transitions is crude, and those within an ion's own shell, which colour many such crystals, are missing.", "The remaining notes are on the crystal's structure and ground state.", "The crystal lies 13 meV per atom above another structure of this formula, one built by analogy with a form of Ca₂CrTaO₆, in space group P-1."]}, "run_times": {"this_property": ["HSE06 single point with band energies (40 atoms, 16 k-points, bands at 4 k-points, spin-polarised): 39 min on 16 vCPUs (AMD EPYC).", "r²SCAN+U single point with independent-particle optics, 2 runs (40 atoms, 84 k-points, spin-polarised): 37 s (1 k-point for the optics, 130 empty bands) and 34 min (187 empty bands) on 16 vCPUs (AMD EPYC).", "Together these used 20 vCPU-hours."]}}